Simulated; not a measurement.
{"formula": "KNF5", "space_group": "C2/m", "property": "band gap", "method": {"name": "HSE06, without phonons or spin–orbit coupling", "program": "dft", "known_error": "We have no test on such magnets, and in our tests on 44 magnetic insulators of 3d metals HSE06 missed the measured gap by 0.7 eV on average."}, "notes": ["The least direct gap is taken within one spin.", "Coordinates of k are in the reciprocal axes of the conventional cell.", "The remaining notes are on the crystal's structure and ground state.", "r²SCAN+rVV10 can choose the wrong magnetic order, or give one to a crystal that really has none."], "caution": "The crystal's structure or ground state is in some doubt; see the notes after the results.", "structure": {"cell": {"a": 7.045, "b": 7.272, "c": 8.402, "beta": 97.17}, "sites": [["K", "4e", 0.25, 0.25, 0], ["N", "4i", 0.2145, 0, 0.4193], ["F", "4i", 0.0135, 0, 0.1171], ["F", "4i", 0.2982, 0, 0.5761], ["F", "4i", 0.4802, 0, 0.8833], ["F", "8j", 0.1942, 0.3523, 0.6428]], "relaxed_in": "r²SCAN+rVV10", "starting_structure": "a calculated one from the Alexandria database"}, "values": {"band_gap_eV": 4.4, "gap_type": "indirect, but nearly direct", "valence_top_at": "zone-boundary point k = (1, 0, −0.5)", "conduction_bottom_at": "Γ", "least_direct_gap_eV": 4.42, "least_direct_gap_at": "zone-boundary point k = (1, 0, −0.5)", "sizes_of_the_largest_moments_within_atomic_spheres_μB": {"F": 0.49}}, "ground_state": {"method": "r²SCAN+rVV10", "program": "dft", "energy_above_hull_meV_per_atom": 28, "band_gap_eV": 2.53, "magnetic_order": "ferromagnetic", "kind_of_order_is_decided_in_this_method": false}, "notes_on_the_results": {"notes": ["Both edges belong to the minority spin.", "The remaining notes are on the crystal's structure and ground state.", "The crystal's relaxation began in space group P-1 with 14 atoms in the primitive cell, and ended within 0.03 Å of the higher symmetry of space group C2/m.", "The magnetic order is undecided, since the lowest states are too close to rank with confidence."]}, "run_times": {"this_property": ["HSE06 single point with band energies (14 atoms, 32 k-points, bands at 1 k-point, spin-polarised): 18 s on 16 vCPUs (Intel Xeon)."]}}